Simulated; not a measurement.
{"formula": "Sr2Ti3O8", "space_group": "C2/m", "property": "quasiparticle band gap", "method": {"name": "G₀W₀ from r²SCAN with the DFT code's correction for the incomplete basis, without phonons or spin–orbit coupling, but for the values that name the coupling", "program": "The DFT code, with the basis correction from", "known_error": "In our tests on 28 compounds of Ti, V or Cr, G₀W₀ from r²SCAN with the basis correction and the self-energy's diagonal alone missed 9 measured band gaps by 0.3 eV on average (by 6% in the median) and by 0.9 at worst, and was too wide in 7 and too narrow in 2. It lay from 0.27 eV below to 2.61 eV above the 19 measured optical gaps, which excitons can lower, and differed from them by 32% in the median. Spin–orbit coupling was included in 24 of those tests."}, "notes": ["For the gap with spin–orbit coupling, each band edge is moved as the coupling moves it in r²SCAN.", "Excitons absorb light below this gap: by some tens of meV in a covalent semiconductor, by up to several tenths of an eV in an oxide, and by 1 to 4 eV where molecular ions or separate groups, such as NO₂⁻ or VO₄³⁻, hold them.", "Coordinates of k are in the reciprocal axes of the conventional cell."], "values": {"band_gap_eV": 4.76, "gap_type": "indirect", "valence_top_at": "zone-boundary point k = (0.5, 0.5, −0.5)", "conduction_bottom_at": "Γ", "least_direct_gap_eV": 4.94, "least_direct_gap_at": "Γ", "numerical_error_eV": 0.25, "quasiparticle_weight_at_valence_top": 0.74, "quasiparticle_weight_at_conduction_bottom": 0.74, "gap_between_the_same_states_in_r²SCAN_eV": 3.25, "gap_between_the_same_states_with_bare_exchange_eV": null, "band_gap_with_spin_orbit_eV": 4.76, "least_direct_gap_with_spin_orbit_eV": 4.93}, "structure": {"cell": {"a": 11.724, "b": 6.137, "c": 5.12, "beta": 110.07}, "sites": [["Sr", "4i", 0.2758, 0, 0.832], ["Ti", "2a", 0, 0, 0], ["Ti", "4h", 0, 0.2652, 0.5], ["O", "4i", 0.0947, 0, 0.3994], ["O", "4i", 0.3988, 0, 0.5316], ["O", "8j", 0.0961, 0.2176, 0.8861]], "relaxed_in": "r²SCAN", "starting_structure": "a calculated one, made by putting other elements into a structure from the Materials Project or the Crystallography Open Database and relaxing it with the learned potential PET-OMat"}, "ground_state": {"method": "r²SCAN", "program": "dft", "energy_above_hull_meV_per_atom": 46, "band_gap_eV": 3.25, "magnetic_order": "none"}, "notes_on_the_results": {"notes": ["On 30 k-points, with the screening and the empty bands cut off at 100 eV, G₀W₀'s gap is an unconverged 4.83 eV between the final edge states. Extrapolating the mesh, from 16 and 30 points, changes that by 0.00 eV. The DFT code's own correction for the incomplete basis, taken from two further runs on that finer mesh, one without it and one with it and with the program's own choice of bands and screening cutoff, changes it by −0.06 eV. An edge lies between the mesh's points, where the correction is interpolated. The numerical error is about ±0.25 eV, mostly from the basis. The basis's share of that error isn't measured for this crystal, but is taken as 40% of the correction, and at least 0.25 eV.", "An edge lies at a k-point that only the coarser mesh has, so the gap with bare exchange isn't given.", "The compact d levels of Ti converge very slowly with the basis in GW, so where they form a band edge, the gap rests on the DFT code's correction for that basis, and may be off by a few tenths of an eV. Its accuracy isn't established for Ti, where the error may be larger.", "Spin–orbit coupling changes r²SCAN's gap by under 0.02 eV.", "As is usual, this G₀W₀ takes only the self-energy's diagonal, and linearises the quasiparticle equation. The weights Z are from the runs without the basis correction.", "The DFT code gives the quasiparticle levels and their correction for the basis, and our own scripts extrapolate them in k-points and interpolate them onto a denser mesh of k-points."]}, "run_times": {"this_property": ["G₀W₀@r²SCAN quasiparticle energies with their ground state, 2 runs (13 atoms, 445 bands, 100 eV screening cutoff): 27 s (16 k-points) and 43 s (30 k-points) on 4 vCPUs (Intel Xeon).", "r²SCAN single point with band energies (13 atoms, 60 k-points, bands at 12 k-points): 3 s on one H100 GPU.", "r²SCAN single point with band energies (13 atoms, 60 k-points, bands at 1 k-point): 14 s on 4 vCPUs (Intel Xeon Platinum 8124M).", "G₀W₀@r²SCAN quasiparticle energies without the basis correction, with their ground state (13 atoms, 30 k-points, 445 bands, 100 eV screening cutoff): 3.7 min on 4 vCPUs (Intel Xeon).", "G₀W₀@r²SCAN quasiparticle energies with the basis correction, with their ground state (13 atoms, 30 k-points, 314 bands, 101 eV screening cutoff): 5.6 min on 4 vCPUs (Intel Xeon).", "r²SCAN+SOC single point with band energies (13 atoms, 60 k-points, with a search for the band edges over many further k-points): 3 s on one H100 GPU.", "Together these used 43 vCPU-minutes and 6 s of an H100."]}}